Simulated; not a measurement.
{"formula": "SrSn3Sb4", "space_group": "Pnma", "property": "plasma frequency and Fermi velocity", "method": {"name": "r²SCAN+rVV10", "program": "The DFT code and BoltzTraP2 26.3.1", "known_error": "In our tests on 28 metals, its plasma frequencies missed the measured ones by 13% in the median and were mostly too high, most of all in the magnets Fe and FeSn, at 1.7 and 2.6 times the measured."}, "notes": ["BoltzTraP2 interpolated the bands from 275 irreducible k-points. The sums over the Fermi surface are at 300 K, without spin–orbit coupling. The plasma frequency is Drude's, unscreened. All electrons are taken to have one mean free path λ, which isn't calculated. Correlations that make electrons heavier are left out."], "caution": "Some of these results are doubtful; see the notes after them.", "values": {"plasma_frequency_eV": 0.5, "rms_fermi_velocity_1e5_m_per_s": 3.54, "resistivity_times_mean_free_path_1e-16_ohm_m2": 765, "lowest_plasma_frequency_eV": 0.34, "highest_plasma_frequency_eV": 0.58, "resistivity_times_mean_free_path_along_best_axis_1e-16_ohm_m2": 579, "resistivity_times_mean_free_path_along_worst_axis_1e-16_ohm_m2": null}, "structure": {"cell": {"a": 10.132, "b": 4.374, "c": 23.186}, "sites": [["Sr", "4c", 0.0601, 0.25, 0.1308], ["Sn", "4c", 0.2757, 0.25, 0.2501], ["Sn", "4c", 0.3501, 0.25, 0.0117], ["Sn", "4c", 0.46, 0.25, 0.8494], ["Sb", "4c", 0.0366, 0.25, 0.7675], ["Sb", "4c", 0.0712, 0.25, 0.9716], ["Sb", "4c", 0.203, 0.25, 0.5928], ["Sb", "4c", 0.2086, 0.25, 0.3735]], "relaxed_in": "r²SCAN+rVV10", "starting_structure": "a measured one from the Crystallography Open Database"}, "ground_state": {"method": "r²SCAN+rVV10", "program": "dft", "energy_above_hull_meV_per_atom": 0, "magnetic_order": "none"}, "notes_on_the_results": {"notes": ["The plasma frequency is 0.58 eV along b, 0.54 along a and 0.34 along c, with a root mean square of 0.50. On their own k-mesh, these sums have 0.024 states per eV and atom at the Fermi level.", "The resistivity times λ is 579 × 10⁻¹⁶ Ω m² along a, 631 along b and 1600 along c, with a harmonic mean of 765. A product of over 999 isn't given as a value, since it is only rough, and the k-mesh's noise can make it far too low.", "In this method it has few carriers, whose number rests on a slight overlap of the bands, so these figures are only rough.", "The remaining notes are on the crystal's structure and ground state.", "The ground state's bands, in r²SCAN+rVV10, touch or overlap only slightly, and that functional can close a real gap."]}, "run_times": {"this_property": ["r²SCAN+rVV10 single point with band energies, 7 runs (32 atoms, 42 k-points): from 50 s (bands at 25 k-points) to 4.9 min (bands at 320 k-points) on 16 vCPUs (AMD EPYC), summing to 20 min.", "BoltzTraP2, band interpolation and Boltzmann transport, 4 runs (32 atoms): from 2 s (6 bands, 25 irreducible k-points) to 2 s (7 bands, 275 irreducible k-points) on 4 vCPUs (Intel Xeon), summing to 8 s.", "Together these used 5.4 vCPU-hours."]}}